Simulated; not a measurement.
{"formula": "NaTl3In2Br6", "space_group": "C2/m", "property": "Bader charges", "method": {"name": "r²SCAN+rVV10, with Bader's analysis of the density", "program": "our DFT code", "known_error": "In our tests on over 100 crystals, our DFT code's and VASP's mean charges of an element differed by 0.01 e in the median, and by about 0.3 e at most, in perchlorates, where our DFT code's match a calculation with all the electrons."}, "notes": ["A Bader charge is not an oxidation state: in a salt it's usually smaller, and in an alloy it also counts how the atoms share the space.", "Our own script averages the atoms' charges, and gives any maximum of the density on a bond between two like atoms of a non-metal or metalloid to those atoms.", "The values leave out spin–orbit coupling.", "The remaining notes are on the crystal's structure and ground state.", "Without spin–orbit coupling, the gap in r²SCAN+rVV10 of a halide of Tl or Pb is typically about 10% too narrow.", "With spin–orbit coupling a gap in r²SCAN+rVV10 is usually too narrow, so it needn't be nearer the real one than the gap without."], "structure": {"cell": {"a": 8.092, "b": 13.352, "c": 7.868, "beta": 108.26}, "sites": [["Na", "2a", 0, 0, 0], ["Tl", "2d", 0, 0.5, 0.5], ["Tl", "4h", 0, 0.1773, 0.5], ["In", "4g", 0, 0.3382, 0], ["Br", "4i", 0.2204, 0, 0.7409], ["Br", "8j", 0.2254, 0.1556, 0.2236]], "relaxed_in": "r²SCAN+rVV10", "starting_structure": "a calculated one from the Alexandria database"}, "values": {"mean_charges_e": {"Na": 0.88, "Tl": 0.66, "In": 0.72, "Br": -0.72}, "mean_basin_volumes_Å3": {"Na": 10.0, "Tl": 32.7, "In": 30.9, "Br": 39.0}}, "ground_state": {"method": "r²SCAN+rVV10", "program": "our DFT code", "energy_above_hull_meV_per_atom": 47, "magnetic_order": "none"}, "run_times": {"this_property": ["Our DFT code, r²SCAN+rVV10 single point with Bader charges (12 atoms, 96 k-points): 8 s on 16 vCPUs (AMD EPYC)."]}}